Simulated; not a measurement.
{"formula": "Ti8MnSi2", "space_group": "Immm", "property": "altermagnetism and spin splitting", "method": {"name": "r²SCAN", "program": "dft", "known_error": "Its classing of a given order agreed with a second analysis for all 137 antiferromagnets in our tests, so it is as sure as the calculated order and structure."}, "notes": ["The remaining notes are on the crystal's structure and ground state.", "r²SCAN can give a metal moments that are too large, or that the real one lacks, and can choose the wrong order."], "values": {"is_altermagnet": false, "largest_spin_moment_within_a_sphere_μB": 0.74}, "structure": {"cell": {"a": 4.47, "b": 5.93, "c": 12.89}, "sites": [["Ti", "4g", 0, 0.2609, 0], ["Ti", "4i", 0, 0, 0.1789], ["Ti", "8l", 0, 0.2355, 0.364], ["Mn", "2b", 0, 0.5, 0.5], ["Si", "4j", 0.5, 0, 0.3143]], "relaxed_in": "r²SCAN", "starting_structure": "a calculated one from the Alexandria database"}, "ground_state": {"method": "r²SCAN", "program": "dft", "energy_above_hull_meV_per_atom": 79, "magnetic_order": "antiferromagnetic"}, "notes_on_the_results": {"notes": ["In the calculated order, spins are opposed in all of the Mn–Ti1 pairs at 2.72 Å and in none of the Ti1–Ti2 pairs at 2.78 Å. An element's sites are numbered as they come in the structure. The real crystal's pattern can be another.", "It isn't an altermagnet, since a translation takes one spin's atoms to the other's, which makes the two spins' bands the same at every k-point. None of the orders that were searched is one."]}}